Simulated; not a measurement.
{"formula": "V3W2Cr4", "space_group": "P-3m1", "property": "orbital make-up of the electronic states", "method": {"name": "r²SCAN, with Löwdin's projections of the states", "program": "our DFT code", "known_error": "In our tests on 61 crystals, our DFT code and VASP agreed within 0.05 eV on a centre and 1 point on a share nine times in ten, but another choice of orbitals often changes a share by 10 to 60% of itself, and typically moves a centre by 0.1 eV, or by 0.3 for an early metal's d and 0.7 for a metal's p."}, "notes": ["Our DFT code projects the states on free atoms' orbitals, made orthogonal by Löwdin's method, and our own script averages over energy, so counts and shares are approximate.", "A shell's centre is the mean energy of the middle 80% of its filled states, over all its element's atoms, and its marks are the means around their 10% and 90% points. Its count includes its share of the bonds, so a formally empty shell has one too.", "Energies are from the Fermi level, and states are counted down to −17 eV. A shell may have gaps between its marks, so its centre is a mean and needn't be a level. Weight in a distant band can pull a mark far out, and the centre too.", "Densities of states are of both spins, and are converged to about 5%, except beside narrow peaks and in dips. Those at the Fermi level are averaged over about 0.1 eV, so beside a steep edge they take in its tail.", "The rest of the states lies in shells that aren't named, such as most elements' outer s, or in no orbital, as between the atoms. Most metals' empty p shells aren't projected on, so their neighbours' counts and shares take in part of that weight.", "These states are calculated without spin–orbit coupling, which would split W 5d.", "The remaining notes are on the crystal's structure and ground state.", "r²SCAN puts the magnetic metals Cr, Fe and Co too low in energy beside many of their compounds, so one that has been made can seem unstable, most of all where that element is among its competing phases."], "structure": {"cell": {"a": 4.175, "c": 7.718}, "sites": [["V", "1a", 0, 0, 0], ["V", "2d", "1/3", "2/3", 0.4373], ["W", "2d", "1/3", "2/3", 0.78], ["Cr", "2c", 0, 0, 0.339], ["Cr", "2d", "1/3", "2/3", 0.1112]], "relaxed_in": "r²SCAN", "starting_structure": "a calculated one from the Alexandria database"}, "values": {"filled_shells": {"V 3d": {"electrons_per_atom": 3.9, "centre_eV": -1.7, "lower_mark_eV": -3.7, "upper_mark_eV": -0.4}, "W 5d": {"electrons_per_atom": 5.0, "centre_eV": -2.67, "lower_mark_eV": -4.1, "upper_mark_eV": -1.0}, "Cr 3d": {"electrons_per_atom": 5.2, "centre_eV": -1.81, "lower_mark_eV": -3.7, "upper_mark_eV": -0.5}}, "states_at_the_fermi_level_per_eV_per_atom": 0.49, "mean_states_per_eV_per_atom_in_ranges_from_the_fermi_level": {"−1.5 to 0 eV": 1.42, "−0.3 to 0 eV": 0.67, "0 to 0.3 eV": 0.46, "0 to 1.5 eV": 0.69}, "shares_at_the_fermi_level_percent": {"Cr 3d": 40, "V 3d": 31, "W 5d": 9, "the rest": 20}, "states_at_the_fermi_level_per_eV_per_atom_of_its_element": {"V 3d": 0.45, "W 5d": 0.21, "Cr 3d": 0.44}}, "ground_state": {"method": "r²SCAN", "program": "our DFT code", "energy_above_hull_meV_per_atom": 80, "magnetic_order": "none"}, "notes_on_the_results": {"notes": ["Within 1.5 eV of the Fermi level the density of states, per eV and atom and averaged over about 0.1 eV, is highest (1.91) at −1.00 eV. It stays above half of that from −2.43 to −0.28 eV, which reaches beyond those 1.5 eV. Within 1.5 eV of the Fermi level it is lowest (0.39) at +0.35 eV."]}, "run_times": {"this_property": ["Our DFT code, r²SCAN single point with density of states (9 atoms, 500 k-points, 2,916-point k-mesh for the density of states): 27 s on 16 vCPUs (AMD EPYC)."]}}